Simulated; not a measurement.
{"formula": "ScPt", "space_group": "Pm-3m", "property": "plasma frequency and Fermi velocity", "method": {"name": "r²SCAN", "program": "The DFT code and BoltzTraP2 26.3.1", "known_error": "In our tests on 28 metals, its plasma frequencies missed the measured ones by 13% in the median and were mostly too high, most of all in the magnets Fe and FeSn, at 1.7 and 2.6 times the measured."}, "notes": ["BoltzTraP2 interpolated the bands from 204 irreducible k-points. The sums over the Fermi surface are at 300 K, without spin–orbit coupling. The plasma frequency is Drude's, unscreened. All electrons are taken to have one mean free path λ, which isn't calculated. Correlations that make electrons heavier are left out.", "The remaining notes are on the crystal's structure and ground state.", "A real form can lie above another if it is made at high pressure or temperature. DFT can also misrank two forms, as r²SCAN puts rutile above anatase, and hcp Co above bcc."], "caution": "The crystal's structure or ground state is in some doubt; see the notes after the results.", "values": {"plasma_frequency_eV": 7.49, "rms_fermi_velocity_1e5_m_per_s": 8.37, "resistivity_times_mean_free_path_1e-16_ohm_m2": 7.48}, "structure": {"cell": {"a": 3.285}, "sites": [["Sc", "1a", 0, 0, 0], ["Pt", "1b", 0.5, 0.5, 0.5]], "relaxed_in": "r²SCAN", "starting_structure": "a measured one from the Crystallography Open Database"}, "ground_state": {"method": "r²SCAN", "program": "dft", "energy_above_hull_meV_per_atom": 15, "magnetic_order": "none"}, "notes_on_the_results": {"notes": ["The remaining notes are on the crystal's structure and ground state.", "The crystal lies 15 meV per atom above another structure of this formula, one from OQMD in space group Cmcm."]}, "run_times": {"this_property": ["r²SCAN single point with band energies, 3 runs (2 atoms, 1,372 k-points): from 2 s (bands at 85 k-points) to 2 s (bands at 320 k-points) on 4 vCPUs, summing to 6 s.", "BoltzTraP2, band interpolation and Boltzmann transport, 2 runs (2 atoms, 2 bands): 5 s (85 irreducible k-points) and 7 s (204 irreducible k-points) on 4 vCPUs (AMD EPYC).", "Together these used 72 vCPU-seconds."]}}